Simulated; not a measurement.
{"formula": "SrMgAu5", "space_group": "I-4m2", "property": "optical response and colour of a metal", "method": {"name": "r²SCAN", "program": "dft", "known_error": "In our tests on 21 metals, its reflectance near 633 nm missed the measured one by 4 percentage points in the median, but by 19 to 28 in copper, TiN and AuAl₂, and in an earlier test by 38 in VN."}, "notes": ["The spectrum is that of independent particles, without local fields or spin–orbit coupling. The free electrons' damping isn't calculated, but taken as 0.1 eV. The transitions between bands are smeared by 0.1 eV, and their lifetimes, which would smooth peaks and dips, are left out.", "A reflectance is a flat surface's at normal incidence, and the colour is that of its mirror reflection in daylight. They and ε are means over polarisations. The film is free-standing and has that mean ε, and the sunlight is AM1.5G. The sphere is far smaller than the wavelength, and a value for a range is a mean over photon energy.", "r²SCAN puts the filled d bands of Au too high, so any transitions from them begin too low, in a true metal by some tenths of an eV.", "The lowest plasmon is taken as the first energy at which ε₁ rises through zero with an ε₂ under 2, or under 5 if that zero is sharp."], "structure": {"cell": {"a": 7.224, "c": 5.413}, "sites": [["Sr", "2a", 0, 0, 0], ["Mg", "2c", 0, 0.5, 0.25], ["Au", "2d", 0, 0.5, 0.75], ["Au", "8g", 0.304, 0.304, 0]], "relaxed_in": "r²SCAN", "starting_structure": "a calculated one, made by putting other elements into a structure from the Materials Project or the Crystallography Open Database and relaxing it with the learned potential PET-OMat"}, "values": {"unscreened_plasma_energy_of_free_electrons_eV": 4.85, "least_unscreened_plasma_energy_over_polarisations_eV": 4.5, "polarisation_of_plasmon_and_onset": "across c", "lowest_plasmon_eV": null, "interband_onset_eV": null, "reflectance_percent": {"450 nm": 54, "550 nm": 70, "633 nm": 69, "650 nm": 68}, "permittivity_at_633_nm": {"ε1": -12, "ε2": 19}, "interband_ε2": {"0.5 eV": 68, "0.75 eV": 35, "1 eV": 32, "1.25 eV": 34, "1.5 eV": 28, "2 eV": 18, "3 eV": 6.8, "5 eV": 4.8}, "plasmonic_quality_−ε1/ε2_at_633_nm": 0.64, "colour_CIELAB": {"L*": 87, "a*": -4, "b*": 12, "C*": 13}, "sunlight_absorbed_by_an_opaque_piece_percent": 33, "daylight_through_a_10_nm_film_percent": 30, "width_of_hyperbolic_range_eV": 0.0, "absorption_of_a_small_sphere_in_water_um2_per_um3": {"400 to 700 nm": 26, "700 to 1350 nm": 4.4}, "mean_interband_ε2_from_800_to_2500_nm": 35}, "ground_state": {"method": "r²SCAN", "program": "dft", "energy_above_hull_meV_per_atom": 0, "magnetic_order": "none"}, "notes_on_the_results": {"notes": ["The free electrons' plasma energy is 4.85 eV (5.0 across c and 4.5 along c). The plasmon is given for light polarised across c, where the crystal conducts best. That polarisation's ε₁ first rises through zero at 6.69 eV, but with an ε₂ of 3.0 that is too damped to count as a plasmon. With such a loss a zero counts only if its width is under a fifth of its energy, and this one's width is 3.80 eV. That polarisation has no plasmon up to 23 eV.", "For light polarised across c, the ε₂ of the transitions between bands is already over 1 at 0.3 eV, the lowest energy that is looked at, so no onset is given.", "At 633 nm, by axis, ε is −15 + 15i across c and −5.4 + 26i along c. Depending on the polarisation, it reflects 73% across c and 62% along c, a contrast of 11 points.", "The absorption of a small sphere of it in water has no strong, clear peak between 0.5 and 5 eV, but rises to 94 μm² per μm³ by 5 eV. The sphere's plasmon needs ε₁ near −3.5 and a small ε₂.", "From 5.62 eV to 5.96 eV, ε₁ is negative for one polarisation and positive for another, and that is the widest of several such stretches. But to count as hyperbolic it has to be larger in size than ε₂ in both, and no such range is 0.05 eV wide. Within that stretch it comes nearest at 5.80 eV, where ε is −0.57 + 3.7i across c and 0.51 + 4.1i along c."]}, "run_times": {"this_property": ["r²SCAN single point with independent-particle optics (7 atoms, 8×8×8 k-mesh, 105 bands, k·p interpolation between the k-points): 84 s on 4 vCPUs (Intel Xeon)."]}}